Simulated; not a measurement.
{"material": "amorphous Hf₀.₈P₀.₂O₁.₈N₀.₂ on monolayer MoS₂", "family": "amorphous insulators on monolayer channels", "design": {"channel": "MoS2", "host": "Hf", "guest": "P", "share": 0.2, "nitrogen": 0.1}, "what": "one periodic stack of amorphous Hf₀.₈P₀.₂O₁.₈N₀.₂ and monolayer MoS₂, with two interfaces", "formula": "Hf30Mo12H8N8O72P8S24", "method": "A stack is periodic, with one perfect trigonal prismatic sheet of 12 formula units between the two faces of a film of the insulator. The film was melted and quenched alone by the learned potential PET-MAD, with every mass set to 25 u, and four hydrogens on each face, which extra anions balance (two H₂O in an oxide). Restraints kept it within 21 Å, the anions apart, and each hydrogen on an anion near its face. That potential, with D3's dispersion, laid the sheet on the film and set the stack's height. Then r²SCAN+rVV10 relaxed its atoms for up to about eight steps at Γ, and r²SCAN at one other k-point lined up the sheet and the film's middle by the potentials at their atoms. The insulator's edges are medians over 6 cells of the glass alone, which PET-MAD quenched and r²SCAN relaxed. They are from PBE0 with 1/ε∞ of exact exchange, in one snapshot of PET-MAD's zero-point and 300 K vibrations. The sheet is cut from the 2H crystal, as r²SCAN+rVV10 relaxes that. Its edges are the free sheet's in HSE06, each moved as spin–orbit coupling moves r²SCAN's. The code is our DFT code, but for the crystal, the spin–orbit shifts and the glass's ε∞, which are VASP's.", "check_against_measurements": {"summary": "This method failed its check, against 20 barriers for holes by photoemission on MoS₂ and WS₂ of one or more layers. A change of insulator was 1.31 eV off (root mean square), where 0.5 was allowed and predicting no change gives 1.28. The values were 1.0 eV off, and the worst, one each of TiO₂ and ZnO, 2.5 eV. Three changes of channel on silica were 0.95 eV off, against 0.57. Six conduction edges by internal photoemission were from 0.4 eV too low to 1.4 eV too high. These figures are from before hydrogen was tethered to the anions in the melt. The channel's gap, which the barrier for electrons subtracts, is unchecked, as are the density, the permittivity and the bonds.", "properties": {}}, "caveats": ["The barriers rest on the dipoles of the film's faces, which the potential and the assumed amount of hydrogen set, and the standard errors leave that out. The potential feels no long-range field, and nothing keeps a film unpolarised. So a stack's barriers are for the film's middle, between faces whose own can differ by 2 eV. An insulator that is grown on a sheet may meet it quite differently, and its screening of the sheet's gap isn't included.", "A stack has a gap if r²SCAN gives it over 0.3 eV at its one k-point. The others are averaged in, and the mean is unsound if they are the majority.", "By our own rule, a cell is partly crystallised if its cations' strongest Bragg peak is over half a perfect crystal's. Glassy ones have 0.15 to 0.4 of it, and some lie between.", "The hybrid's gaps of these glasses can miss those of real films by about 2 eV either way. Silica's is 9.9 eV against a measured 8.9 (Afanas'ev and Stesmans, 2000).", "The quick quench leaves defects in some films, such as molecules of water, or silicon with under four anions."], "against_photoemission": "This very pair wasn't compared. In the check's HfO₂ on multilayer MoS₂, the barrier for holes is 0.19 eV above the median of 2 series of measurements (whose values span 0.2 eV). Nitrogen moves the valence edge, and this design may miss by another amount.", "this_stack": {"electron_barrier_ev": 2.246, "hole_barrier_ev": 1.632, "r2scan_gap_at_one_k_point_ev": 2.136}, "mean_of_all_stacks": {"electron_barrier_ev": 2.247, "hole_barrier_ev": 1.617, "percent_with_a_gap": 81.25}, "partly_crystallised": false, "strongest_bragg_peak_of_the_cations": 0.272, "closest_pair_across_without_hydrogen": {"atoms": "S–O", "angstrom": 3.02}, "hydrogens_on_no_anion": 0, "oxygens_with_two_or_more_hydrogens": 1, "quench_ps": 14.4, "structure_from_learned_potential": {"lattice_angstrom": [[11.0, 0.0, 0.0], [-5.5, 9.526, 0.0], [0.0, 0.0, 25.752]], "sites_fractional": [["Mo", 0.1603, 0.6635, 0.0594], ["S", 0.8276, 0.3299, 0.9986], ["S", 0.8269, 0.3309, 0.1192], ["Mo", 0.3263, 0.9965, 0.0589], ["S", 0.9943, 0.6646, 0.9987], ["S", 0.9928, 0.6636, 0.1195], ["Mo", 0.16, 0.1633, 0.0594], ["S", 0.8275, 0.8311, 0.9988], ["S", 0.8264, 0.8301, 0.1195], ["Mo", 0.3262, 0.4961, 0.0592], ["S", 0.9934, 0.1636, 0.9993], ["S", 0.9933, 0.1634, 0.1199], ["Mo", 0.4935, 0.8305, 0.0591], ["S", 0.1586, 0.4961, 0.9993], ["S", 0.1601, 0.4971, 0.12], ["Mo", 0.4917, 0.3287, 0.0584], ["S", 0.1598, 0.9969, 0.999], ["S", 0.1603, 0.9966, 0.1195], ["Mo", 0.6606, 0.6645, 0.0588], ["S", 0.3251, 0.3294, 0.9985], ["S", 0.3271, 0.3299, 0.1194], ["Mo", 0.8266, 0.9965, 0.0594], ["S", 0.4938, 0.664, 0.9991], ["S", 0.4939, 0.6642, 0.1192], ["Mo", 0.6596, 0.1631, 0.059], ["S", 0.3267, 0.8297, 0.9988], ["S", 0.3273, 0.831, 0.1196], ["Mo", 0.8272, 0.4968, 0.0586], ["S", 0.4926, 0.1625, 0.9982], ["S", 0.4922, 0.1633, 0.119], ["Mo", 0.9932, 0.8305, 0.0592], ["S", 0.6598, 0.4968, 0.9985], ["S", 0.659, 0.4962, 0.118], ["Mo", 0.9935, 0.33, 0.0596], ["S", 0.6605, 0.9965, 0.9988], ["S", 0.6597, 0.997, 0.1196], ["O", 0.9892, 0.9111, 0.3975], ["Hf", 0.0614, 0.8349, 0.7716], ["N", 0.3254, 0.5212, 0.5715], ["O", 0.9168, 0.3776, 0.4394], ["Hf", 0.608, 0.2041, 0.6828], ["P", 0.2143, 0.7517, 0.3322], ["Hf", 0.556, 0.8126, 0.7325], ["Hf", 0.6673, 0.5863, 0.7985], ["O", 0.7051, 0.4366, 0.2335], ["O", 0.6606, 0.1837, 0.216], ["O", 0.3511, 0.9485, 0.5467], ["O", 0.0572, 0.6709, 0.463], ["O", 0.6331, 0.6152, 0.5792], ["Hf", 0.319, 0.4853, 0.8256], ["N", 0.4051, 0.4467, 0.6582], ["Hf", 0.5618, 0.0332, 0.5762], ["O", 0.3672, 0.768, 0.6898], ["N", 0.9409, 0.978, 0.6262], ["P", 0.6635, 0.2852, 0.2532], ["P", 0.7905, 0.9721, 0.6405], ["O", 0.9914, 0.3145, 0.3513], ["O", 0.8446, 0.1058, 0.6762], ["N", 0.6251, 0.4112, 0.6907], ["O", 0.6059, 0.4444, 0.4716], ["Hf", 0.0012, 0.7329, 0.4007], ["Hf", 0.6564, 0.5199, 0.3967], ["O", 0.4081, 0.1424, 0.7172], ["O", 0.9454, 0.7422, 0.5589], ["N", 0.178, 0.0383, 0.593], ["O", 0.9756, 0.1438, 0.7831], ["O", 0.4739, 0.6006, 0.4774], ["O", 0.3954, 0.6656, 0.7774], ["O", 0.8144, 0.3036, 0.7141], ["Hf", 0.2009, 0.6177, 0.7428], ["P", 0.1223, 0.1639, 0.7916], ["O", 0.1487, 0.4638, 0.7905], ["O", 0.2517, 0.8364, 0.7663], ["Hf", 0.3275, 0.1186, 0.5309], ["O", 0.6082, 0.6491, 0.7355], ["P", 0.316, 0.3901, 0.6057], ["Hf", 0.6358, 0.6056, 0.6609], ["Hf", 0.3293, 0.4075, 0.4983], ["O", 0.6292, 0.6892, 0.3874], ["O", 0.4605, 0.8052, 0.5913], ["O", 0.1981, 0.2668, 0.8356], ["N", 0.1402, 0.2653, 0.6211], ["Hf", 0.9347, 0.3263, 0.6375], ["O", 0.1968, 0.7575, 0.2759], ["O", 0.3013, 0.2232, 0.4646], ["O", 0.5301, 0.4179, 0.3358], ["O", 0.1123, 0.0219, 0.8043], ["N", 0.361, 0.3118, 0.5624], ["O", 0.0262, 0.1924, 0.2613], ["O", 0.1146, 0.9164, 0.7018], ["O", 0.4579, 0.0422, 0.6373], ["O", 0.1748, 0.658, 0.5474], ["O", 0.7641, 0.3173, 0.2992], ["O", 0.8419, 0.5875, 0.357], ["O", 0.1326, 0.1991, 0.3825], ["O", 0.4527, 0.4197, 0.7884], ["O", 0.7133, 0.2151, 0.6166], ["O", 0.506, 0.2244, 0.2765], ["O", 0.0183, 0.6284, 0.7489], ["Hf", 0.3136, 0.931, 0.6954], ["O", 0.3102, 0.6884, 0.454], ["O", 0.9748, 0.3517, 0.5635], ["O", 0.6926, 0.3484, 0.3979], ["O", 0.5626, 0.6107, 0.8582], ["O", 0.3081, 0.2781, 0.2873], ["O", 0.7355, 0.9994, 0.5889], ["O", 0.6984, 0.925, 0.7833], ["O", 0.5455, 0.1873, 0.5275], ["O", 0.9156, 0.4929, 0.6403], ["Hf", 0.4102, 0.3259, 0.7202], ["O", 0.8224, 0.6815, 0.445], ["O", 0.1963, 0.8652, 0.3662], ["Hf", 0.1862, 0.3583, 0.319], ["Hf", 0.5409, 0.719, 0.5437], ["P", 0.575, 0.9815, 0.4521], ["O", 0.8485, 0.6834, 0.67], ["Hf", 0.2567, 0.8146, 0.4882], ["Hf", 0.2655, 0.661, 0.6175], ["P", 0.4276, 0.2727, 0.3151], ["O", 0.2953, 0.5422, 0.8943], ["O", 0.5885, 0.0331, 0.7244], ["Hf", 0.7898, 0.8561, 0.4323], ["Hf", 0.6925, 0.3141, 0.4754], ["O", 0.3512, 0.757, 0.3488], ["P", 0.0915, 0.1066, 0.6126], ["O", 0.7332, 0.7946, 0.5054], ["O", 0.3711, 0.1626, 0.3582], ["O", 0.5672, 0.9176, 0.5069], ["O", 0.6117, 0.8927, 0.4153], ["O", 0.1844, 0.7898, 0.6376], ["Hf", 0.7906, 0.1231, 0.7622], ["Hf", 0.0318, 0.4885, 0.508], ["O", 0.2035, 0.4984, 0.2713], ["Hf", 0.7734, 0.6258, 0.5228], ["Hf", 0.0048, 0.245, 0.4247], ["Hf", 0.881, 0.4185, 0.3605], ["Hf", 0.0212, 0.822, 0.6268], ["Hf", 0.2037, 0.0722, 0.4064], ["O", 0.3132, 0.4804, 0.3752], ["O", 0.4339, 0.9677, 0.4403], ["Hf", 0.4267, 0.6721, 0.4006], ["O", 0.8633, 0.7388, 0.7944], ["O", 0.7402, 0.4518, 0.7907], ["O", 0.1974, 0.9639, 0.4718], ["O", 0.0834, 0.6139, 0.3582], ["O", 0.1476, 0.5088, 0.672], ["Hf", 0.8425, 0.5076, 0.708], ["O", 0.7649, 0.2282, 0.8201], ["O", 0.1374, 0.3767, 0.479], ["O", 0.2022, 0.2197, 0.7398], ["O", 0.8329, 0.4712, 0.519], ["O", 0.6929, 0.1329, 0.452], ["N", 0.6783, 0.8265, 0.6642], ["O", 0.8921, 0.058, 0.4497], ["H", 0.21, 0.5862, 0.2607], ["H", 0.0569, 0.1881, 0.2265], ["H", 0.6781, 0.4413, 0.1978], ["H", 0.9408, 0.196, 0.2571], ["H", 0.7419, 0.3694, 0.8053], ["H", 0.5946, 0.6952, 0.8781], ["H", 0.3631, 0.5729, 0.9218], ["H", 0.8287, 0.2603, 0.8491]]}, "structure_after_r2scan": {"lattice_angstrom": [[11.0, 0.0, 0.0], [-5.5, 9.526, 0.0], [0.0, 0.0, 25.752]], "sites_fractional": [["Mo", 0.1473, 0.6765, 0.0576], ["S", 0.8144, 0.343, 0.9963], ["S", 0.8144, 0.344, 0.1174], ["Mo", 0.3138, 0.0098, 0.0572], ["S", 0.9815, 0.6769, 0.9964], ["S", 0.9802, 0.6763, 0.1179], ["Mo", 0.1473, 0.1764, 0.0571], ["S", 0.8138, 0.8432, 0.9965], ["S", 0.814, 0.8433, 0.118], ["Mo", 0.3133, 0.5095, 0.0574], ["S", 0.9804, 0.1765, 0.9967], ["S", 0.9806, 0.1763, 0.118], ["Mo", 0.4806, 0.8439, 0.0574], ["S", 0.1464, 0.5098, 0.997], ["S", 0.1473, 0.5099, 0.1183], ["Mo", 0.4796, 0.3424, 0.0568], ["S", 0.1472, 0.0098, 0.9965], ["S", 0.1472, 0.0097, 0.1178], ["Mo", 0.6477, 0.6769, 0.0573], ["S", 0.3132, 0.3431, 0.9963], ["S", 0.3137, 0.3428, 0.1179], ["Mo", 0.8135, 0.0096, 0.0573], ["S", 0.4813, 0.6774, 0.9973], ["S", 0.4805, 0.6768, 0.118], ["Mo", 0.6473, 0.1768, 0.0572], ["S", 0.3137, 0.8428, 0.9967], ["S", 0.3141, 0.8436, 0.1181], ["Mo", 0.8146, 0.51, 0.0567], ["S", 0.4803, 0.1761, 0.9963], ["S", 0.4803, 0.1765, 0.1176], ["Mo", 0.9805, 0.8431, 0.0572], ["S", 0.6471, 0.5099, 0.9964], ["S", 0.6469, 0.5089, 0.1171], ["Mo", 0.9808, 0.3435, 0.0574], ["S", 0.6472, 0.01, 0.9966], ["S", 0.6472, 0.0103, 0.1179], ["O", 0.994, 0.9078, 0.3983], ["Hf", 0.0667, 0.8306, 0.7721], ["N", 0.3304, 0.5184, 0.5715], ["O", 0.9202, 0.3756, 0.4397], ["Hf", 0.6124, 0.2005, 0.6831], ["P", 0.2196, 0.7483, 0.3328], ["Hf", 0.56, 0.8088, 0.7331], ["Hf", 0.6676, 0.5807, 0.7987], ["O", 0.7008, 0.4365, 0.2333], ["O", 0.6618, 0.1864, 0.2142], ["O", 0.3577, 0.9463, 0.5471], ["O", 0.0642, 0.6679, 0.4628], ["O", 0.6387, 0.6139, 0.5798], ["Hf", 0.3225, 0.4808, 0.8258], ["N", 0.4087, 0.4416, 0.6582], ["Hf", 0.5679, 0.0309, 0.5768], ["O", 0.3715, 0.7633, 0.6897], ["N", 0.946, 0.974, 0.6266], ["P", 0.6653, 0.286, 0.2524], ["P", 0.7959, 0.9689, 0.641], ["O", 0.9934, 0.3105, 0.3522], ["O", 0.8501, 0.1034, 0.6765], ["N", 0.6287, 0.4082, 0.6926], ["O", 0.609, 0.44, 0.472], ["Hf", 0.0064, 0.7292, 0.4013], ["Hf", 0.6612, 0.5167, 0.3974], ["O", 0.4113, 0.1389, 0.7155], ["O", 0.9499, 0.7384, 0.5592], ["N", 0.1821, 0.0336, 0.5929], ["O", 0.9787, 0.1404, 0.7844], ["O", 0.4799, 0.5966, 0.4773], ["O", 0.3996, 0.6621, 0.7783], ["O", 0.817, 0.2999, 0.7155], ["Hf", 0.2064, 0.6136, 0.7431], ["P", 0.1246, 0.1585, 0.7933], ["O", 0.1537, 0.4572, 0.7895], ["O", 0.258, 0.8338, 0.7664], ["Hf", 0.3324, 0.1148, 0.5312], ["O", 0.6083, 0.6434, 0.7357], ["P", 0.3209, 0.387, 0.6055], ["Hf", 0.64, 0.6018, 0.6615], ["Hf", 0.3335, 0.4037, 0.4978], ["O", 0.6347, 0.6858, 0.3876], ["O", 0.4647, 0.8013, 0.5911], ["O", 0.2013, 0.2618, 0.8372], ["N", 0.1446, 0.2627, 0.6209], ["Hf", 0.942, 0.3248, 0.639], ["O", 0.2038, 0.7547, 0.2764], ["O", 0.3043, 0.2189, 0.4648], ["O", 0.5327, 0.4136, 0.3369], ["O", 0.1116, 0.015, 0.8064], ["N", 0.3645, 0.3079, 0.562], ["O", 0.0275, 0.1811, 0.265], ["O", 0.1183, 0.9117, 0.7027], ["O", 0.4636, 0.0372, 0.6376], ["O", 0.1787, 0.6551, 0.5478], ["O", 0.7694, 0.3209, 0.2973], ["O", 0.8464, 0.5845, 0.3578], ["O", 0.1343, 0.196, 0.384], ["O", 0.4552, 0.4152, 0.7889], ["O", 0.7185, 0.2124, 0.6172], ["O", 0.5086, 0.2214, 0.277], ["O", 0.0253, 0.624, 0.7501], ["Hf", 0.3185, 0.9275, 0.6955], ["O", 0.3178, 0.6853, 0.4555], ["O", 0.9798, 0.3515, 0.5648], ["O", 0.6968, 0.3449, 0.3978], ["O", 0.5683, 0.6129, 0.8581], ["O", 0.3104, 0.2745, 0.2882], ["O", 0.7402, 0.9947, 0.5892], ["O", 0.701, 0.9212, 0.7843], ["O", 0.552, 0.1851, 0.5278], ["O", 0.9212, 0.4899, 0.643], ["Hf", 0.4127, 0.3213, 0.7204], ["O", 0.8277, 0.6775, 0.4457], ["O", 0.2011, 0.8615, 0.3664], ["Hf", 0.1881, 0.3526, 0.3211], ["Hf", 0.5461, 0.7163, 0.544], ["P", 0.5809, 0.979, 0.4524], ["O", 0.8515, 0.6782, 0.6703], ["Hf", 0.2629, 0.8114, 0.4893], ["Hf", 0.27, 0.6575, 0.6178], ["P", 0.4299, 0.2688, 0.3159], ["O", 0.2966, 0.5428, 0.8933], ["O", 0.5918, 0.0295, 0.7249], ["Hf", 0.7948, 0.8521, 0.4328], ["Hf", 0.6972, 0.3112, 0.4757], ["O", 0.3552, 0.7523, 0.35], ["P", 0.0963, 0.1032, 0.6122], ["O", 0.7379, 0.791, 0.5055], ["O", 0.3725, 0.1576, 0.3586], ["O", 0.573, 0.915, 0.5071], ["O", 0.6174, 0.8898, 0.4156], ["O", 0.1891, 0.787, 0.6375], ["Hf", 0.7936, 0.1187, 0.7629], ["Hf", 0.0368, 0.4858, 0.5086], ["O", 0.2059, 0.492, 0.2729], ["Hf", 0.7776, 0.6225, 0.5235], ["Hf", 0.0044, 0.2403, 0.4261], ["Hf", 0.8841, 0.4152, 0.3603], ["Hf", 0.0241, 0.8167, 0.6277], ["Hf", 0.2059, 0.0684, 0.4074], ["O", 0.3165, 0.476, 0.3766], ["O", 0.4403, 0.966, 0.4405], ["Hf", 0.4329, 0.6687, 0.4015], ["O", 0.864, 0.7297, 0.7884], ["O", 0.7438, 0.4478, 0.7928], ["O", 0.2028, 0.9596, 0.4722], ["O", 0.0868, 0.6102, 0.3579], ["O", 0.1529, 0.5044, 0.6721], ["Hf", 0.8465, 0.5054, 0.7105], ["O", 0.7642, 0.2201, 0.8211], ["O", 0.1397, 0.3709, 0.4797], ["O", 0.2057, 0.2133, 0.7417], ["O", 0.8377, 0.4687, 0.519], ["O", 0.6999, 0.1304, 0.4519], ["N", 0.6839, 0.8243, 0.6655], ["O", 0.8968, 0.0532, 0.4511], ["H", 0.2123, 0.5795, 0.2621], ["H", 0.0601, 0.1691, 0.2316], ["H", 0.6668, 0.4407, 0.1989], ["H", 0.9438, 0.1865, 0.2584], ["H", 0.7423, 0.3642, 0.8074], ["H", 0.5974, 0.7022, 0.8744], ["H", 0.366, 0.5863, 0.9201], ["H", 0.8084, 0.2346, 0.8544]]}, "definitions": "The barrier for holes is the channel's valence edge less the insulator's, and that for electrons is the insulator's conduction edge less the channel's. By our own rule, the glass's valence edge passes over one filled level for every 20 anions, which in oxides usually puts it 0.2 to 0.7 eV under the highest, and with nitrogen can put it further. Its conduction edge passes over up to as many empty levels that are spread over fewer than ten atoms.", "run_times": ["r²SCAN and HSE06 on the channel in our DFT code, 2 runs (3 to 12 atoms): 8 to 30 s each on 16 vCPUs (AMD EPYC, Intel Xeon).", "melt, quench and vibrations of the glass with PET-MAD, 6 runs (105 atoms): 2,264 to 3,047 s each on 4 vCPUs (AMD EPYC).", "r²SCAN relaxation of the glass in our DFT code, 6 runs (105 atoms): 192 to 1,246 s each on 16 vCPUs (AMD EPYC, Intel Xeon).", "levels of the glass in our DFT code, once with HSE06 and twice with dielectric-dependent PBE0, 6 runs (105 atoms): 442 to 782 s each on 16 vCPUs (AMD EPYC).", "melt and quench of the film with PET-MAD, 16 runs (126 atoms): 1,918 to 2,614 s each on 4 vCPUs (AMD EPYC).", "relaxation of the sheet on the film with PET-MAD and D3, 16 runs (162 atoms): 394 to 1,033 s each on 4 vCPUs (AMD EPYC, Intel Xeon).", "r²SCAN+rVV10 relaxation of the stack in our DFT code, 16 runs (162 atoms): 95 to 273 s each on 16 vCPUs (AMD EPYC)."]}